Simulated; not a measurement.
{"formula": "Ca2LaVN4", "space_group": "Pmn2_1", "property": "band gap", "method": {"name": "HSE06, without phonons or spin–orbit coupling, but for the values that name the coupling", "program": "dft", "known_error": "In our tests on 150 semiconductors to which it gave 1 to 4 eV, HSE06 missed the measured gap by 0.3 eV on average, and was up to about 1 eV too narrow in ionic ones."}, "notes": ["Coordinates of k are in the reciprocal axes of the conventional cell."], "values": {"band_gap_eV": 2.77, "gap_type": "direct", "valence_top_at": "zone-boundary point k = (0, 0.5, 0)", "conduction_bottom_at": "zone-boundary point k = (0, 0.5, 0)", "least_direct_gap_eV": 2.77, "band_gap_with_spin_orbit_eV": 2.76}, "structure": {"cell": {"a": 7.384, "b": 6.689, "c": 5.369}, "sites": [["Ca", "4b", 0.2435, 0.1618, 0], ["La", "2a", 0, 0.3708, 0.498], ["V", "2a", 0, 0.6851, 0.0347], ["N", "2a", 0, 0.4117, 0.979], ["N", "2a", 0, 0.6952, 0.3654], ["N", "4b", 0.2119, 0.8107, 0.9446]], "relaxed_in": "r²SCAN", "starting_structure": "a calculated one from the Alexandria database"}, "ground_state": {"method": "r²SCAN", "program": "dft", "energy_above_hull_meV_per_atom": 54, "band_gap_eV": 2.12, "magnetic_order": "none"}, "notes_on_the_results": {"notes": ["The gap with spin–orbit coupling is HSE06's, less the 0.01 eV that the coupling takes from the gap in r²SCAN on this structure."]}, "run_times": {"this_property": ["HSE06 single point with band energies (16 atoms, 54 k-points, bands at 6 k-points): 32 s on 16 vCPUs (AMD EPYC).", "r²SCAN+SOC single point with band energies (16 atoms, 54 k-points, with a search for the band edges over many further k-points): 79 s on 16 vCPUs (AMD EPYC).", "Together these used 30 vCPU-minutes.", "Of these, the runs added for a study of the band edges with spin–orbit coupling (methods run: r²SCAN+SOC) used 21 vCPU-minutes.", "A calculation may also rest on runs that weren't added for it."]}}